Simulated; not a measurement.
{"material": "amorphous SiO₂/largely crystalline HfO₂ with an oxide layer of 75% Ca and 25% Nb", "family": "dipole layers between amorphous silica and largely crystalline hafnia", "design": {"dopant": "Nb", "codopant": "Ca", "share": 75}, "added_cations_1e14_per_cm2": {"Ca": 5.44, "Nb": 1.81}, "method": "Learned potentials made this structure. NEP89 quenched the two films, and PET-MAD relaxed them, and then, with every mass set to 25 u, melted the middle of the stack at 5000 K, held it at 3200 K for 4.5 ps, cooled it to 1400 K in 9 ps and then to 100 K, and relaxed it. r²SCAN at 500 eV (PAW, Γ point, dipole correction) then relaxed it for up to 12 steps, towards 0.12 eV/Å. Atoms tagged 0 stayed where the potentials put them, and those tagged 2 moved as one body. The undoped stacks' and crystalline oxides' values were calculated beforehand in the DFT code, with the same PAW files. A threshold shift is the vacuum step of a blank, which is the same stack with a layer of HfO₂, less this stack's.", "check_against_measurements": "This method missed its check: for six elements, differences between mean shifts were 0.32 V off, where 0.25 was allowed and predicting no change gives 0.44. That supports a large change's direction, and not its size. The other quantities are unchecked. No measured shift was compared for Ca. No measured shift was compared for Nb.", "limits": "There is no silicon channel, gate metal or fixed charge, and the layer was put at the interface by hand. The potentials have no explicit long-range electrostatics. PET-MAD's energies favour large dipoles more than r²SCAN's do, so it probably exaggerates differences between layers. The slab's free faces can set its gap. The melt's height is fixed by an assumed volume for each oxide, which the added thickness mostly repeats.", "note": "This is one small glass. Its step scatters from glass to glass by 0.6 to 1.2 V, depending on the layer, so only the mean of many is a prediction. A state's shares are as the DFT code divides it among the atoms, and another division would give other shares.", "zero_of_the_shifts": "The blank only adds HfO₂ to HfO₂, which should shift nothing, yet its vacuum step lies 0.26 ± 0.05 V from that of the stack with no layer, for an unknown cause. So the zero of these shifts is unsure by about that much, and those from the blank were mostly more negative than the measured ones.", "threshold_shift_of_all_cells_V": {"mean": -0.777, "standard_error": 0.077, "cells": 128, "mean_from_the_stack_with_no_layer": -0.513}, "r2SCAN": {"vacuum_step_hafnia_less_silica_eV": 0.46, "slab_gap_eV": 3.485, "highest_filled_state_shares": {"O": 0.96, "Si": 0.0, "Hf": 0.04, "Ca": 0.0, "Nb": 0.0}, "lowest_empty_state_shares": {"O": 0.32, "Si": 0.01, "Hf": 0.07, "Ca": 0.0, "Nb": 0.6}, "threshold_shift_V": -1.737, "largest_force_left_eV_per_angstrom": 0.108, "dopants": {"Ca": {"effective_coordination_number": 4.38, "oxygen_bond_angstrom": 2.315, "share_of_its_oxygens_on_Si": 0.69, "share_of_its_oxygens_on_Hf": 0.38}, "Nb": {"effective_coordination_number": 5.5, "oxygen_bond_angstrom": 1.976, "share_of_its_oxygens_on_Si": 0.25, "share_of_its_oxygens_on_Hf": 0.67}}, "Si_O_Si_bridges": 41, "oxygens_on_one_Si": 14, "O_O_bonds": 0}, "structure_from_the_learned_potentials": {"cell_angstrom": [10.5, 10.5, 29.0], "elements": "O O O O O O Si O Si Si Si O O O O O Si Si Si O O O O O O Si Si Si O O O Si O O O O Si O O O O Si O O O O Si Si O O Si Si O O Si O O O O O Si Si Si Si O O O Si O O O Si O O Hf O O Hf Hf Hf O O O Hf O O O O Hf O O O Hf O O Hf O O O O Hf O Hf O O Hf O O O O O O Hf Hf Hf O Hf Hf O O O Hf Hf O Hf O O O Hf O Hf O O O O O O O O Hf Hf O O Hf O Ca Nb O O Ca O O Ca Ca Ca Nb O O O O O O Ca", "tags": "0100011001001011101011011001110111101000011011110111000011000001101010102222111211211221221221212221112212222111221111111222111212112121212222111111111111111111111", "positions_angstrom": [[2.609, 7.785, 8.324], [10.193, 4.996, 12.974], [5.663, 5.964, 8.541], [4.306, 8.141, 6.375], [8.296, 1.01, 6.212], [9.174, 7.418, 14.623], [9.08, 2.12, 16.144], [8.242, 5.737, 7.536], [5.286, 4.387, 8.474], [9.318, 4.407, 11.752], [10.488, 8.053, 6.489], [6.395, 3.799, 7.465], [3.959, 2.597, 12.014], [2.153, 3.563, 5.755], [5.027, 3.953, 10.015], [1.3, 9.788, 9.416], [3.655, 2.95, 13.629], [8.825, 5.439, 6.049], [1.24, 8.179, 9.191], [3.838, 4.085, 7.812], [4.185, 1.539, 9.571], [2.897, 4.393, 13.62], [0.274, 1.742, 6.045], [7.733, 10.256, 12.462], [7.237, 7.738, 19.857], [6.728, 1.001, 6.542], [0.624, 3.317, 6.29], [5.232, 4.514, 15.478], [7.883, 7.155, 9.638], [9.817, 0.043, 10.912], [6.477, 1.127, 8.17], [5.393, 0.462, 9.253], [5.186, 3.342, 14.249], [5.923, 10.416, 10.688], [5.355, 9.674, 13.329], [6.797, 8.0, 7.56], [0.86, 3.454, 9.488], [1.538, 8.068, 5.972], [9.853, 0.628, 8.24], [2.889, 5.972, 6.3], [6.051, 10.086, 6.118], [3.405, 5.936, 13.744], [0.85, 1.88, 9.854], [4.785, 4.361, 5.396], [2.911, 1.818, 14.402], [2.447, 3.757, 10.03], [3.822, 2.875, 10.442], [0.181, 0.443, 9.612], [9.567, 6.902, 5.751], [8.508, 3.067, 11.909], [9.238, 9.707, 12.158], [7.93, 7.164, 11.233], [9.976, 4.324, 5.72], [4.895, 9.647, 8.44], [7.15, 6.618, 8.353], [6.222, 2.207, 5.558], [2.229, 6.775, 14.52], [1.322, 7.312, 10.516], [7.487, 4.775, 5.286], [0.604, 3.731, 7.844], [3.409, 4.463, 6.278], [5.507, 8.925, 7.122], [6.265, 3.812, 5.844], [6.267, 9.544, 12.065], [4.807, 5.956, 14.67], [0.049, 7.833, 8.141], [10.317, 4.325, 10.358], [2.859, 7.511, 6.74], [8.148, 5.634, 11.617], [9.984, 9.557, 6.14], [3.436, 8.515, 16.415], [9.77, 0.587, 6.633], [8.906, 3.574, 21.7], [1.913, 8.824, 21.706], [7.156, 10.238, 22.185], [3.656, 1.178, 23.714], [0.021, 2.542, 19.272], [3.782, 9.193, 18.324], [1.838, 1.508, 19.561], [5.408, 2.325, 23.288], [0.304, 5.26, 19.924], [7.097, 10.499, 20.039], [3.661, 8.87, 23.665], [0.093, 9.214, 18.575], [8.252, 2.32, 17.569], [1.909, 6.103, 21.897], [7.159, 6.429, 23.709], [8.943, 10.425, 18.276], [7.158, 4.988, 22.184], [1.908, 3.575, 21.702], [10.388, 3.119, 16.369], [5.411, 3.572, 21.701], [3.657, 10.237, 22.188], [8.951, 7.934, 18.088], [8.908, 8.822, 21.703], [7.058, 4.01, 18.266], [0.159, 6.429, 23.711], [5.406, 0.851, 21.899], [7.158, 1.18, 23.71], [9.72, 0.663, 15.802], [0.42, 4.357, 17.956], [1.861, 8.158, 18.34], [8.907, 2.326, 23.285], [3.659, 3.62, 23.659], [5.363, 5.292, 18.333], [1.91, 7.574, 23.289], [1.908, 0.852, 21.898], [0.157, 1.18, 23.712], [3.66, 6.427, 23.71], [3.752, 7.741, 19.831], [8.881, 5.004, 18.151], [3.64, 2.521, 19.8], [0.158, 10.239, 22.188], [3.658, 4.988, 22.183], [8.925, 6.527, 19.584], [7.536, 9.203, 16.097], [5.39, 1.349, 19.601], [1.789, 7.151, 16.474], [7.148, 2.53, 19.777], [2.099, 3.046, 17.974], [5.415, 0.019, 18.074], [5.409, 7.575, 23.285], [1.908, 2.325, 23.287], [0.157, 8.87, 23.663], [5.498, 6.717, 19.707], [3.572, 5.186, 20.086], [3.64, 0.032, 20.029], [8.908, 0.849, 21.897], [1.95, 6.721, 19.818], [5.406, 8.823, 21.7], [7.218, 9.197, 18.368], [7.187, 5.252, 20.05], [5.409, 6.1, 21.895], [0.212, 0.11, 20.107], [7.156, 8.871, 23.66], [0.368, 8.727, 16.39], [7.158, 3.622, 23.661], [1.851, 0.228, 18.032], [0.155, 3.622, 23.658], [0.158, 4.99, 22.184], [8.909, 7.575, 23.288], [8.909, 6.102, 21.897], [0.103, 7.719, 19.984], [8.847, 1.458, 19.554], [0.303, 5.791, 16.476], [0.59, 7.023, 12.782], [9.278, 9.073, 15.361], [3.567, 6.568, 12.302], [6.684, 4.623, 16.165], [7.123, 2.118, 13.23], [6.594, 7.959, 11.717], [5.31, 2.806, 18.092], [9.12, 5.005, 15.104], [1.543, 1.442, 16.037], [3.283, 6.21, 10.271], [3.789, 4.001, 18.423], [9.188, 8.114, 11.696], [8.269, 2.742, 14.922], [3.95, 4.236, 16.431], [2.234, 5.667, 18.031], [10.04, 9.685, 13.541], [5.529, 8.017, 18.033], [5.352, 8.439, 15.246]]}, "structure_after_r2SCAN": {"cell_angstrom": [10.5, 10.5, 29.0], "elements": "O O O O O O Si O Si Si Si O O O O O Si Si Si O O O O O O Si Si Si O O O Si O O O O Si O O O O Si O O O O Si Si O O Si Si O O Si O O O O O Si Si Si Si O O O Si O O O Si O O Hf O O Hf Hf Hf O O O Hf O O O O Hf O O O Hf O O Hf O O O O Hf O Hf O O Hf O O O O O O Hf Hf Hf O Hf Hf O O O Hf Hf O Hf O O O Hf O Hf O O O O O O O O Hf Hf O O Hf O Ca Nb O O Ca O O Ca Ca Ca Nb O O O O O O Ca", "tags": "0100011001001011101011011001110111101000011011110111000011000001101010102222111211211221221221212221112212222111221111111222111212112121212222111111111111111111111", "positions_angstrom": [[2.609, 7.785, 8.324], [10.378, 4.956, 12.9], [5.663, 5.964, 8.541], [4.306, 8.141, 6.375], [8.296, 1.01, 6.212], [9.41, 7.438, 14.457], [9.39, 2.113, 15.874], [8.242, 5.737, 7.536], [5.286, 4.387, 8.474], [9.436, 4.448, 11.703], [10.488, 8.053, 6.489], [6.395, 3.799, 7.465], [4.078, 2.513, 11.913], [2.153, 3.563, 5.755], [5.076, 3.915, 9.988], [1.314, 9.784, 9.391], [3.898, 3.055, 13.477], [8.825, 5.439, 6.049], [1.244, 8.174, 9.198], [3.838, 4.085, 7.812], [4.183, 1.516, 9.49], [3.211, 4.525, 13.321], [0.274, 1.742, 6.045], [7.864, 10.304, 12.423], [7.648, 7.769, 19.501], [6.728, 1.001, 6.542], [0.624, 3.317, 6.29], [5.56, 4.612, 15.201], [7.858, 7.132, 9.647], [9.886, 0.173, 10.891], [6.477, 1.127, 8.17], [5.412, 0.455, 9.244], [5.466, 3.441, 13.982], [6.012, 10.449, 10.654], [5.475, 9.829, 13.299], [6.797, 8.0, 7.56], [0.92, 3.464, 9.467], [1.538, 8.068, 5.972], [9.853, 0.628, 8.24], [2.889, 5.972, 6.3], [6.051, 10.086, 6.118], [3.749, 6.061, 13.446], [0.96, 1.886, 9.775], [4.785, 4.361, 5.396], [3.177, 1.97, 14.313], [2.506, 3.757, 10.002], [3.864, 2.844, 10.38], [0.237, 0.474, 9.577], [9.567, 6.902, 5.751], [8.56, 3.143, 11.737], [9.36, 9.757, 12.093], [8.018, 7.224, 11.232], [9.976, 4.324, 5.72], [4.895, 9.647, 8.44], [7.15, 6.618, 8.353], [6.222, 2.207, 5.558], [2.551, 6.885, 14.192], [1.358, 7.302, 10.512], [7.487, 4.775, 5.286], [0.604, 3.731, 7.844], [3.409, 4.463, 6.278], [5.507, 8.925, 7.122], [6.265, 3.812, 5.844], [6.38, 9.616, 12.049], [5.126, 6.049, 14.414], [0.049, 7.833, 8.141], [10.408, 4.378, 10.299], [2.859, 7.511, 6.74], [8.322, 5.734, 11.681], [9.984, 9.557, 6.14], [3.786, 8.526, 16.143], [9.77, 0.587, 6.633], [9.287, 3.572, 21.363], [2.294, 8.823, 21.37], [7.537, 10.236, 21.848], [4.037, 1.177, 23.377], [0.384, 2.553, 18.95], [4.137, 9.206, 18.048], [2.206, 1.535, 19.272], [5.789, 2.324, 22.951], [0.662, 5.273, 19.57], [7.466, 10.538, 19.713], [4.043, 8.868, 23.328], [0.491, 9.247, 18.272], [8.579, 2.309, 17.299], [2.29, 6.101, 21.56], [7.54, 6.427, 23.372], [9.323, 10.43, 17.99], [7.539, 4.986, 21.847], [2.29, 3.573, 21.366], [10.705, 3.1, 16.085], [5.792, 3.57, 21.364], [4.038, 10.236, 21.851], [9.334, 7.966, 17.649], [9.289, 8.821, 21.366], [7.415, 4.026, 17.986], [0.54, 6.427, 23.374], [5.788, 0.849, 21.562], [7.539, 1.178, 23.373], [10.009, 0.644, 15.552], [0.804, 4.367, 17.624], [2.237, 8.166, 18.058], [9.288, 2.324, 22.948], [4.04, 3.619, 23.322], [5.734, 5.31, 18.046], [2.291, 7.572, 22.952], [2.289, 0.851, 21.562], [0.538, 1.179, 23.375], [4.041, 6.425, 23.373], [4.129, 7.738, 19.526], [9.239, 5.024, 17.757], [4.013, 2.54, 19.484], [0.539, 10.238, 21.851], [4.039, 4.986, 21.846], [9.303, 6.549, 19.197], [7.791, 9.278, 15.871], [5.764, 1.38, 19.287], [2.161, 7.181, 16.183], [7.513, 2.568, 19.493], [2.458, 3.05, 17.669], [5.775, 0.041, 17.768], [5.79, 7.573, 22.948], [2.289, 2.324, 22.95], [0.538, 8.869, 23.326], [5.892, 6.754, 19.395], [3.925, 5.186, 19.761], [4.014, 0.052, 19.711], [9.289, 0.848, 21.56], [2.317, 6.727, 19.505], [5.787, 8.821, 21.363], [7.568, 9.249, 18.058], [7.591, 5.285, 19.71], [5.79, 6.098, 21.558], [0.596, 0.136, 19.79], [7.537, 8.87, 23.323], [0.789, 8.772, 16.092], [7.539, 3.62, 23.324], [2.219, 0.224, 17.756], [0.536, 3.62, 23.321], [0.539, 4.988, 21.848], [9.29, 7.573, 22.951], [9.29, 6.1, 21.56], [0.445, 7.735, 19.639], [9.21, 1.48, 19.263], [0.699, 5.801, 16.142], [0.622, 7.07, 12.786], [9.563, 9.068, 15.263], [4.039, 6.666, 12.02], [7.02, 4.704, 15.855], [7.274, 2.112, 13.098], [6.722, 8.025, 11.782], [5.683, 2.831, 17.772], [9.343, 5.021, 15.004], [1.804, 1.384, 15.808], [3.292, 6.182, 10.169], [4.146, 4.023, 18.121], [9.29, 8.208, 11.531], [8.55, 2.736, 14.68], [4.291, 4.302, 16.145], [2.616, 5.677, 17.72], [10.254, 9.658, 13.407], [5.892, 8.037, 17.723], [5.702, 8.443, 15.08]]}, "run_times": ["melt and quench of 2 cells with the learned potential PET-MAD, 64 runs (163 atoms): 3,437 to 7,328 s each on 4 vCPUs (AMD EPYC).", "r²SCAN relaxation, 128 runs (163 atoms): 124 to 927 s each on 16 vCPUs (AMD EPYC, Intel Xeon).", "HSE06 single point, 4 runs (163 atoms): 582 to 1,084 s each on 16 vCPUs (AMD EPYC, Intel Xeon)."]}